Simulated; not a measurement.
{"formula": "KLiPa2Se5", "space_group": "I4/mcm", "property": "magnetic ground state among collinear orders", "method": {"name": "r²SCAN+rVV10", "program": "dft", "known_error": "On compounds of Ce, Yb and the actinides in our tests, it told rightly whether a magnet has a net moment or is an antiferromagnet in 29 of 41, and gave moments to 30 of 43 that have no magnetic order. Its competing phases and elements may have used any of our builds. Put on one zero, their energies agreed within 0.13 meV per atom in nine of ten, but about one magnetic run in fifty ended in another state."}, "notes": ["The moments are spins alone, and a site's is that within a sphere whose radius is about 0.4 of its atom's shortest bond.", "A label such as Se1 counts that element's sites, in the structure's order.", "The values with spin–orbit coupling rest on a further run, with no atom moved and the spins started along c. All the others leave it out.", "Few compounds of Pa have been made, so a missing competing phase is likelier than usual.", "A partly filled 5f shell has several states in r²SCAN, and a calculation can end in one that is up to 0.1 eV per atom above the lowest, with another gap and another ranking of the magnetic orders.", "The moments on protactinium are the spins alone, without the orbital moment, which opposes the spin and is usually as large or larger. The real moments on protactinium, and their order, may be quite different, or they may vanish.", "r²SCAN puts the filled 5f levels of protactinium too high and the empty ones too low, so the real gap may be much wider than r²SCAN's."], "caution": "Some of these results are doubtful; see the notes after them.", "values": {"magnetic_order": "ferromagnetic", "kind_of_order_is_decided_in_this_method": false, "net_moment_μB_per_formula_unit": 2.0, "magnetisation_T": 0.1, "site_moments_μB": {"Pa": 0.86, "Se1": -0.05, "Se2": -0.03}, "with_spin_orbit": {"sizes_of_spin_moments_μB": {"Pa": 0.76}, "net_spin_moment_μB_per_formula_unit": 1.85}, "without_it_on_the_same_k_points": {"sizes_of_spin_moments_μB": {"Pa": 0.86}, "net_spin_moment_μB_per_formula_unit": 2.0}}, "structure": {"cell": {"a": 7.886, "c": 14.578}, "sites": [["K", "4a", 0, 0, 0.25], ["Li", "4b", 0, 0.5, 0.25], ["Pa", "8h", 0.1566, 0.6566, 0], ["Se", "4c", 0, 0, 0], ["Se", "16l", 0.149, 0.649, 0.3738]], "relaxed_in": "r²SCAN+rVV10", "starting_structure": "a calculated one from the Alexandria database"}, "ground_state": {"method": "r²SCAN+rVV10", "program": "dft", "energy_above_hull_meV_per_atom": 0}, "notes_on_the_results": {"notes": ["By their coarse meshes of k-points, the list's energies can be several meV off.", "The magnetic order is undecided, since the lowest states are too close to rank with confidence. One of them has opposed spins and no net moment, and the values are for another. The pairs that Se bridges at over 140° are Pa–Se–Pa at 5.95 Å (180°).", "This is the lowest state found from 11 collinear starts. The list's distances and energies, per Pa, are from rougher runs with fewer k-points, on the structure relaxed from parallel spins. With the full k-points, and relaxed only where that promised a gain, the best other state lies within 0.1 meV per Pa of it. The list leaves out further states, from +35 up."]}}